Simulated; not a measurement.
{"material": "A free film of non-polar orthorhombic (Pbcn) ZrO2 with (111) faces, 4 layers of cations thick, at its crystal's own lattice, bare", "series": ["A free film of ZrO2 with faces that come from the fluorite cube's {111}, 4 layers of cations thick, at its crystal's own lattice, bare. What changes is the phase and its face.", "A free film of non-polar orthorhombic (Pbcn) ZrO2 with (111) faces, at its crystal's own lattice, bare. What changes is the thickness.", "A free film of a compound in the phase non-polar orthorhombic (Pbcn) with (111) faces, 4 layers of cations thick, at its crystal's own lattice, bare. What changes is the compound."], "method": "Plane-wave PAW DFT in VASP 6.6.1, with static nuclei and a 600 eV cutoff, on a neutral periodic film of Zr16O32 with 14 Å of vacuum and a dipole correction. It was cut from the crystal's r²SCAN+rVV10 structure (indexed on a cell of 5.029, 5.615 and 5.183 Å at 90.0°, 90.0° and 90.0°), with a face of 7.222 × 7.538 Å at 117.7°. Energies are on a 1×2 k-mesh that is shifted off Γ. Levels are on a 2×2 one with Γ, which can miss a band's edge, and so are HSE06's energies, as differences from r²SCAN+rVV10's. One-shot HSE06 is HSE06's energy and levels on r²SCAN+rVV10's orbitals, without self-consistency. There is no vibrational energy, substrate or electrode. The learned potential PET-MAD, with an electrostatic term of ours, relaxed 272 arrangements of a face on 1 cut between the layers of cations, with the inside held, and then 32 whole films. It also relaxed 17 starts made from the forms that like films take at another thickness or strain, in a smaller cell or in a like compound. With steps from PET-MAD, r²SCAN+rVV10 relaxed 5 structures, and this is the lowest that keeps the phase. The others ended -1.31, -1.31, -1.31 and -1.31 eV from it. One that only DFT keeps may have little or no barrier against leaving its phase. No larger cell was searched, and no other phase unless this film or a like one fell into it. Every atom was free, with no symmetry. The other functionals' values are single points on that structure and on its crystal's. By our own marks, a film keeps its phase if at most a twentieth of its middle layers' bonds break, as few are new, and as vectors they lie within 0.35 Å of the crystal's on average. A bond that moves by over 1.2 Å counts as broken.", "known_errors": ["r²SCAN+rVV10's bare surface energies, as means over Wulff shapes, against 17 measured on oxides, nearly all by calorimetry on powders: 28% off on average (our mark is 25%), and 7 are too large in size; the changes between them are 79% off (mark 50%), and 37 of 49 go the right way. This missed our marks. The measurements disagree too: monoclinic ZrO2 has 3.45 J/m² by its heat of solution (Radha et al., 2009), and 1.93 by that of adsorbing water (Drazin and Castro, 2015).", "r²SCAN+rVV10's shifts of the outer atoms, against 18 from diffraction on TiO2, Al2O3, MgO and ZnO: 64% off on average (our mark is 40%), and 12 are too large in size; 16 of 18 have the right sign. This missed our marks.", "The crystals' ionisation energies in HSE06, one-shot or self-consistent, against 9 from photoemission on oxides and GaN: 7% off on average (our mark is 10%), and 3 are too large in size; the changes between them are 71% off (mark 50%), and 24 of 27 go the right way. This missed our marks.", "A search with twice the effort, from another seed, found a lower form, by over 0.02 J/m², in 0 of 40 bare films that keep their phase. The largest gain was 0.00 J/m², or 0% of their mean surface energy.", "The records give the forms so found, but a film with no such start may have missed as much.", "In PBEsol, Quantum ESPRESSO's energies for each area differ from VASP's by 1.1% on average, in 82 of our bare films.", "On average over the 319 of our bare ZrO2 films that had both, one-shot HSE06 differs from self-consistent HSE06 by 0.2% in the energy for each area, +0.05 eV (+0.6%) in the ionisation energy and +0.12 eV (+2.4%) in the gap."], "doubts": ["Some of these results are doubtful; see the notes after them."], "thickness_at_the_crystal's_density_nm": 1.21, "r²SCAN+rVV10_phase": "Of the 66 bonds that its middle has as cut, it has broken 0, and it has made 0 new. As vectors they lie 0.11 Å from the crystal's. The coordination there is 5.8. So it keeps its phase. It is only metastable, as another film that was found lies 1.31 eV a cell (82 meV per cation) lower in r²SCAN+rVV10, at the same lattice. Of the 66 bonds that that one's middle has as cut, it has broken 0, and it has made 10 new. As vectors they lie 0.47 Å from the crystal's. The coordination there is 6.6. So it has left its phase, as it was cut. Of the compound's crystals that we calculated, each turned and strained to fit, the nearest to its middle is monoclinic (P2₁/c), with the atoms a root-mean-square 0.11 Å off, and the next is non-polar orthorhombic (Pbcn), at 0.39 Å.", "energies": {"about": "The film's energy over that of its crystal, for the area of its two faces, so it's their mean.", "surface_energy_J_per_m2": {"r²SCAN+rVV10": 1.535, "r²SCAN": 1.324, "PBEsol": 1.242, "LDA": 1.455, "one-shot HSE06": 1.221, "spread_as_percent_of_the_main_value": 20}, "the_compound's_usual_phase": "monoclinic (P2₁/c)", "the_film's_energy_over_that_phase's_crystal_meV_per_cation": {"r²SCAN+rVV10": 719.7, "r²SCAN": 623.9, "PBEsol": 626.5, "LDA": 745.5, "one-shot HSE06": 567.9}, "its_own_crystal's_part_of_that_meV_per_cation": {"r²SCAN+rVV10": 142.5, "r²SCAN": 125.9, "PBEsol": 159.5, "LDA": 198.1, "one-shot HSE06": 108.6}}, "r²SCAN+rVV10_stress": {"about": "The film's stress beyond its crystal's, as the mean of its two faces. It's positive where a face would shrink, and x is along the cell's first axis.", "surface_stress_N_per_m": {"xx": 2.08, "yy": 1.66, "xy": -0.34}}, "levels_eV": {"the_top's_vacuum_over_the_bottom's": {"r²SCAN+rVV10": 0.0, "r²SCAN": 0.0, "PBEsol": 0.0, "LDA": 0.0}, "about_the_edges": "Against the vacuum beside each face. The film's own edges are its last filled and first empty levels, wherever in the film they lie. The crystal's edges are those of the bulk, placed by the mean potential at the middle layers' cations, so they leave out surface states and confinement.", "the_film's_own_edges": {"r²SCAN+rVV10": {"top": {"ionisation_energy": 7.05, "electron_affinity": 2.62}, "bottom": {"ionisation_energy": 7.05, "electron_affinity": 2.62}, "gap": 4.44}, "one-shot HSE06": {"top": {"ionisation_energy": 7.8, "electron_affinity": 2.14}, "bottom": {"ionisation_energy": 7.8, "electron_affinity": 2.14}, "gap": 5.66}}, "the_crystal's_edges": {"r²SCAN+rVV10": {"top": {"ionisation_energy": 7.53, "electron_affinity": 2.44}, "bottom": {"ionisation_energy": 7.53, "electron_affinity": 2.44}, "gap": 5.08}, "one-shot HSE06": {"top": {"ionisation_energy": 8.27, "electron_affinity": 1.94}, "bottom": {"ionisation_energy": 8.27, "electron_affinity": 1.94}, "gap": 6.34}}}, "r²SCAN+rVV10_structure": {"about": "Coordinations are Hoppe's effective ones, with their weighted bond lengths. An anion's charge is Bader's, with its hydrogens'. A face's anions are those down to 1.2 Å under its outer layer of cations.", "space_group_within_0.05_A": "P-1", "its_cut_leaves_two_like_faces": true, "the_crystal": {"coordination": 5.7, "bond_A": 2.096, "bader_charge_e": 2.69, "anions": ["8 O on 3 cations at 2.11 Å, -1.35 e"]}, "layers_of_cations_from_the_top": {"coordination": [4.9, 5.8, 5.8, 4.9], "bond_A": [2.066, 2.095, 2.095, 2.066], "bader_charge_e": [2.64, 2.69, 2.69, 2.64]}, "spacings_between_them_A": [3.049, 3.06, 3.048], "their_changes_from_the_crystal's_percent": [0.4, 0.8, 0.4], "each_face's_anions_and_any_foreign_ones_inside": {"top": ["3 O on 2 cations at 2.00 Å, -1.27 e", "4 O on 3 cations at 2.14 Å, -1.36 e"], "bottom": ["3 O on 2 cations at 2.00 Å, -1.27 e", "4 O on 3 cations at 2.14 Å, -1.36 e"]}, "cell_A": [[7.222, 0.0, 0.0], [-3.502, 6.675, 0.0], [0.0, 0.0, 25.4]], "fractional_positions": {"O": "0.1343 0.2957 0.7244; 0.7432 0.3178 0.7150; 0.5930 0.6422 0.7120; 0.1580 0.7026 0.6949; 0.9763 0.9249 0.6767; 0.5489 0.9735 0.6521; 0.4055 0.3035 0.6447; 0.0089 0.3360 0.6304; 0.7964 0.5841 0.6068; 0.4030 0.6113 0.5972; 0.2371 0.9341 0.5913; 0.8166 0.9854 0.5672; 0.6370 0.2164 0.5535; 0.2112 0.2637 0.5311; 0.0626 0.5953 0.5245; 0.6632 0.6153 0.5119; 0.4538 0.8757 0.4880; 0.0545 0.8957 0.4755; 0.9058 0.2274 0.4688; 0.4800 0.2747 0.4464; 0.3003 0.5056 0.4327; 0.8798 0.5569 0.4086; 0.7140 0.8797 0.4027; 0.3205 0.9069 0.3932; 0.1081 0.1549 0.3695; 0.7112 0.1875 0.3552; 0.5682 0.5177 0.3479; 0.1408 0.5664 0.3232; 0.9590 0.7884 0.3051; 0.5239 0.8489 0.2880; 0.3737 0.1733 0.2848; 0.9825 0.1955 0.2756", "Zr": "0.8595 0.1397 0.6868; 0.8236 0.5915 0.6859; 0.3110 0.5271 0.6795; 0.2876 0.0124 0.6686; 0.4987 0.8896 0.5694; 0.4944 0.3930 0.5680; 0.9552 0.3105 0.5519; 0.9506 0.8069 0.5516; 0.1663 0.6839 0.4484; 0.1618 0.1804 0.4481; 0.6225 0.0980 0.4320; 0.6182 0.6015 0.4305; 0.8296 0.4788 0.3313; 0.8057 0.9638 0.3205; 0.2935 0.8999 0.3140; 0.2574 0.3513 0.3131"}}, "notes_on_the_results": {"doubts": ["ZrO2's free Pbcn crystal isn't quite a minimum in r²SCAN+rVV10. ", "Any faces with which it leaves its phase are passed over, so its faces needn't be those that it has at other thicknesses.", "No barrier towards the lower film was calculated, so this one may only rest on a shoulder on the way there."]}, "run_times": ["a crystal's r²SCAN+rVV10 relaxation in VASP, with steps from PET-MAD, 10 runs (12 to 24 atoms): 274 to 1,537 s each on 16 vCPUs (AMD EPYC, Intel Xeon).", "a search of the faces with the learned potential PET-MAD, 2 runs (48 atoms): 170 to 238 s each on 16 vCPUs (Intel Xeon).", "a film's r²SCAN+rVV10 relaxation in VASP, with steps from PET-MAD, 8 runs (48 atoms): 330 to 2,169 s each on 16 vCPUs (AMD EPYC, Intel Xeon).", "relaxations with the learned potential PET-MAD, 2 runs (48 atoms): 69 to 97 s each on 8 vCPUs (AMD EPYC, Intel Xeon).", "a film's single points in VASP, in r²SCAN+rVV10, r²SCAN, PBEsol and the LDA, with Bader's charges by critic2 (48 atoms): 664 s on 16 vCPUs (Intel Xeon).", "a film's one-shot HSE06 single point in VASP, after one in r²SCAN+rVV10 (48 atoms): 788 s on 16 vCPUs (AMD EPYC).", "a crystal's single points in VASP, in r²SCAN+rVV10, r²SCAN, PBEsol and the LDA, with Bader's charges by critic2 (12 atoms): 238 s on 8 vCPUs (AMD EPYC).", "a crystal's one-shot HSE06 single point in VASP, after one in r²SCAN+rVV10, 3 runs (12 atoms): 197 to 278 s each on 8 vCPUs (AMD EPYC).", "a crystal's single points in VASP, in r²SCAN+rVV10, r²SCAN, PBEsol and the LDA, with Bader's charges by critic2, 2 runs (12 atoms): 179 to 256 s each on 16 vCPUs (AMD EPYC).", "a crystal's r²SCAN+rVV10 relaxation in VASP, with steps from PET-MAD, 2 runs (12 atoms): 330 to 446 s each on 8 vCPUs (Intel Xeon)."]}